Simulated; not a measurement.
{"formula": "SrCaSe2", "space_group": "R-3m", "property": "lattice thermal conductivity", "of": {"temperature_K": 600}, "method": {"name": "the phonons' Boltzmann equation with three-phonon, four-phonon and isotope scattering, and wave-like tunnelling between branches, on forces from r²SCAN+rVV10", "program": "The DFT code, phono3py 4.13 and FourPhonon 1.3, with our own scripts for the force constants", "known_error": "In our test of r²SCAN near 300 K on 44 crystals that are bonded in three dimensions, it lay typically 13% above single crystals' measured values and 50% above polycrystals', and one in ten was off by a factor of 2."}, "notes": ["Sr and Ca are ordered here on sites with like surroundings, over which a real sample may mix them at random. The conductivity is the ordered model's. Scattering by disorder is left out, so the disordered alloy's may be several times lower, above all where it mixes unlike masses.", "The conductivity is a mean over directions, for the perfect lattice as it is at 0 K, whether or not that survives to this temperature.", "The force constants were fitted to the forces in 108 randomly displaced supercells, with Born charges found by perturbation theory with r²SCAN.", "The strongest bonds set the cubic forces' share, which says little of a loosely held atom.", "The carriers' medians are weighted by the heat that each mode carries, and that of the free path needn't be the product of the other two. These medians follow whichever modes still carry the heat, so more scattering can raise them.", "Branches are counted from the lowest at each wavevector.", "The phonons' mesh has 3,249 wavevectors, and a listed mode's share of the heat is that of all its equivalent wavevectors together. The modes nearest Γ also stand for the longer waves that the mesh misses, so their shares, and those of the lowest frequencies, depend on the mesh. The four-phonon rates are sampled at random, so the lifetime and share of a mode that is scattered mostly that way can be far off.", "Tunnelling between branches is in the conductivity, and is left out of the shares of the heat and of the medians.", "Wavevectors q are in the reciprocal axes of the conventional cell.", "The remaining notes are on the crystal's structure and ground state.", "The gap in r²SCAN+rVV10 is typically 20 to 30% too narrow, by our tests."], "values": {"conductivity_W_per_m_K": 4.4, "conductivity_by_axis_W_per_m_K": {"a": 4.4, "b": 4.4, "c": 4.5}, "isotopically_pure_conductivity_W_per_m_K": 4.5, "conductivity_in_100_nm_grains_W_per_m_K": 3.6, "frequency_below_which_heat_is_carried_in_100_nm_grains_cm-1": {"50%": 81, "90%": 133}, "percent_of_heat_by_the_lowest_three_branches_in_100_nm_grains": 67, "lattice_thermal_diffusivity_mm2_per_s": 3.0, "isochoric_heat_capacity_MJ_per_m3_K": 1.46, "heat_carriers": {"median_free_path_nm": 14, "median_speed_km_per_s": 2.2, "median_lifetime_ps": 6.0, "percent_of_heat_capacity_that_carries_half_the_heat": 6.0}, "frequency_below_which_heat_is_carried_cm-1": {"50%": 75, "90%": 129}, "percent_of_heat_by_frequency_cm-1": {"0 to 20": 7, "20 to 40": 12, "40 to 60": 17, "60 to 80": 20, "80 to 100": 17, "100 to 120": 12, "120 to 140": 10, "140 to 160": 3, "over 160": 3}, "percent_of_heat_by_branch": {"1": 32, "2": 21, "3": 19, "4": 8, "5": 8, "6": 5, "7 to 12": 6}, "modes_that_carry_the_most_heat": [{"branch": 1, "at": "q = (1/19, 1/19, 0)", "equivalent_wavevectors": 6, "frequency_cm-1": 20, "speed_km_per_s": 2.4, "lifetime_ps": 180, "percent_of_heat": 2.3}, {"branch": 3, "at": "q = (0, 0, 1/3)", "equivalent_wavevectors": 2, "frequency_cm-1": 24, "speed_km_per_s": 4.5, "lifetime_ps": 65, "percent_of_heat": 1.5}, {"branch": 1, "at": "q = (1/19, 1/19, 2/3)", "equivalent_wavevectors": 12, "frequency_cm-1": 32, "speed_km_per_s": 2.3, "lifetime_ps": 72, "percent_of_heat": 1.4}, {"branch": 1, "at": "q = (0, 1/19, 1/3)", "equivalent_wavevectors": 6, "frequency_cm-1": 18, "speed_km_per_s": 2.5, "lifetime_ps": 73, "percent_of_heat": 1.3}, {"branch": 1, "at": "q = (1/19, 0, 1/3)", "equivalent_wavevectors": 6, "frequency_cm-1": 18, "speed_km_per_s": 2.5, "lifetime_ps": 58, "percent_of_heat": 1.0}, {"branch": 2, "at": "q = (2/19, 0, 1/3)", "equivalent_wavevectors": 6, "frequency_cm-1": 26, "speed_km_per_s": 2.3, "lifetime_ps": 73, "percent_of_heat": 0.8}, {"branch": 3, "at": "q = (1/19, 0, 0)", "equivalent_wavevectors": 6, "frequency_cm-1": 22, "speed_km_per_s": 4.8, "lifetime_ps": 13, "percent_of_heat": 0.8}, {"branch": 2, "at": "q = (1/19, 0, 1/3)", "equivalent_wavevectors": 6, "frequency_cm-1": 18, "speed_km_per_s": 2.7, "lifetime_ps": 42, "percent_of_heat": 0.8}], "heat_capacity_weighted_anharmonic_linewidth_percent_of_frequency": 2.1, "cubic_forces_at_classical_thermal_displacements_percent_of_harmonic": 26, "four_phonon_percent_of_heat_carrying_phonons_scattering": 21, "tunnelling_percent_of_conductivity": 3}, "structure": {"cell": {"a": 4.295, "c": 21.062}, "sites": [["Sr", "3a", 0, 0, 0], ["Ca", "3b", 0, 0, 0.5], ["Se", "6c", 0, 0, 0.2456]], "relaxed_in": "r²SCAN+rVV10", "starting_structure": "a calculated one from the Alexandria database"}, "ground_state": {"method": "r²SCAN+rVV10", "program": "dft", "energy_above_hull_meV_per_atom": 10, "magnetic_order": "none"}, "notes_on_the_results": {"notes": ["The conductivity would be 40% higher without four-phonon scattering, and 2% lower in the relaxation-time approximation.", "Our own correction for the longest sound waves, which phono3py's mesh samples poorly, gives 4% of the conductivity.", "The grains' walls are taken to scatter every phonon. The conductivity in grains includes 0.15 W/(m K) of tunnelling, which was calculated again with the walls' scattering added to the modes' widths.", "Tunnelling isn't calculated again for the mean values without four-phonon scattering and with one isotope of each element, but is held at 0.15 W/(m K).", "By the fitted force constants, the lowest optical mode at Γ is 121 cm⁻¹, moving the atoms mostly perpendicular to c, with 100% of its kinetic energy on Se; and the lowest mode of the waves that double the cell, at q = (0, 0, 3/2), is 65 cm⁻¹, moving the atoms mostly perpendicular to c, with 57% of its kinetic energy on Sr and 43% on Se. A mode can be low because its atoms are heavy, so these shares needn't show which atom is held most loosely.", "A separate calculation of its harmonic spectrum, by frozen waves, found no imaginary mode at its own wavevectors."]}, "run_times": {"this_property": ["Drawing of randomly displaced supercells: 1 s on 4 vCPUs (AMD EPYC).", "r²SCAN+rVV10 single point, 68 runs: from 6 s (24 atoms, 12 k-points) to 20 s (32 atoms, 18 k-points) on 16 vCPUs (AMD EPYC), summing to 12 min.", "r²SCAN+rVV10 single point, 44 runs: from 9 s (16 atoms, 2×2×2 k-mesh) to 24 s (20 atoms, 16 k-points) on 4 vCPUs (AMD EPYC), summing to 12 min.", "r²SCAN DFPT permittivity and Born charges with their ground state (4 atoms, 108 k-points, further k-points of its own for the field's response): 20 s on 4 vCPUs (AMD EPYC).", "phono3py and FourPhonon, phonon Boltzmann transport with three-phonon scattering and randomly sampled four-phonon processes, after a fit of force constants to given forces (4 atoms, 3,249 three-phonon q-points): 2.5 min on 16 vCPUs (Intel Xeon).", "Together these used 4.6 vCPU-hours."]}}